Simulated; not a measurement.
{"formula": "Mg6Sn2Ge", "space_group": "Immm", "property": "orbital make-up of the electronic states", "method": {"name": "r²SCAN, with Löwdin's projections of the states", "program": "our DFT code", "known_error": "In our tests on 61 crystals, our DFT code and VASP agreed within 0.05 eV on a centre and 1 point on a share nine times in ten, but another choice of orbitals often changes a share by 10 to 60% of itself, and typically moves a centre by 0.1 eV, or by 0.3 for an early metal's d and 0.7 for a metal's p."}, "notes": ["Our DFT code projects the states on free atoms' orbitals, made orthogonal by Löwdin's method, and our own script averages over energy, so counts and shares are approximate.", "A shell's centre is the mean energy of the middle 80% of its filled states, over all its element's atoms, and its marks are the means around their 10% and 90% points. Its count includes its share of the bonds, so a formally empty shell has one too.", "Energies are from the valence-band top, and states are counted down to −17 eV. A shell may have gaps between its marks, so its centre is a mean and needn't be a level. Weight in a distant band can pull a mark far out, and the centre too.", "The shares of the highest filled and the lowest empty state are means over any states that are degenerate with them. Those within 0.3 eV can differ, since a flatter band nearby can outweigh that state.", "These states are calculated without spin–orbit coupling, which would split Sn 5p.", "The remaining notes are on the crystal's structure and ground state.", "With spin–orbit coupling a gap in r²SCAN is usually too narrow, so it needn't be nearer the real one than the gap without."], "caution": "Some of these results are doubtful; see the notes after them.", "structure": {"cell": {"a": 4.691, "b": 6.639, "c": 14.049}, "sites": [["Mg", "4g", 0, 0.2618, 0], ["Mg", "8l", 0, 0.2435, 0.3393], ["Sn", "4i", 0, 0, 0.1662], ["Ge", "2c", 0.5, 0.5, 0]], "relaxed_in": "r²SCAN", "starting_structure": "a calculated one from the Alexandria database"}, "values": {"filled_shells": {"Sn 5s": {"electrons_per_atom": 1.7, "centre_eV": -7.8, "lower_mark_eV": -8.6, "upper_mark_eV": -4.4}, "Sn 5p": {"electrons_per_atom": 4.7, "centre_eV": -2.36, "lower_mark_eV": -4.3, "upper_mark_eV": -0.8}, "Ge 4s": {"electrons_per_atom": 1.7, "centre_eV": -8.8, "lower_mark_eV": -9.5, "upper_mark_eV": -5.3}, "Ge 4p": {"electrons_per_atom": 4.6, "centre_eV": -2.56, "lower_mark_eV": -4.4, "upper_mark_eV": -0.9}}, "shares_within_0.3_eV_of_the_valence_band_top_percent": {"Sn 5p": 68, "Ge 4p": 26, "the rest": 5}, "shares_within_0.3_eV_of_the_conduction_band_bottom_percent": {"Sn 5p": 2, "Ge 4s": 1, "Ge 4p": 1, "the rest": 96}, "shares_of_the_highest_filled_state_percent": {"Sn 5p": 76, "Ge 4p": 21, "the rest": 3}, "shares_of_the_lowest_empty_state_percent": {"Ge 4s": 2, "Sn 5p": 1, "the rest": 97}}, "ground_state": {"method": "r²SCAN", "program": "our DFT code", "energy_above_hull_meV_per_atom": 9, "magnetic_order": "none"}, "notes_on_the_results": {"notes": ["The rest of the states lies in shells that aren't named, such as most elements' outer s, or in no orbital, as between the atoms. At the conduction-band bottom it is so large that the named shells are a poor description. Most metals' empty p shells aren't projected on, so their neighbours' counts and shares take in part of that weight.", "The remaining notes are on the crystal's structure and ground state.", "In r²SCAN, a gap as narrow as this crystal's is often half the real one, or less."]}, "run_times": {"this_property": ["Our DFT code, r²SCAN single point with density of states (9 atoms, 7×7×7 k-mesh, 13×13×13 k-mesh for the density of states): 27 s on 16 vCPUs (AMD EPYC)."]}}